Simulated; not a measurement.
{"formula": "Ag6Zn5Sn", "space_group": "P2/m", "property": "Bader charges", "method": {"name": "r²SCAN, with Bader's analysis of the density", "program": "our DFT code", "known_error": "In our tests on over 100 crystals, our DFT code's and VASP's mean charges of an element differed by 0.01 e in the median, and by about 0.3 e at most, in perchlorates, where our DFT code's match a calculation with all the electrons."}, "notes": ["A Bader charge is not an oxidation state: in a salt it's usually smaller, and in an alloy it also counts how the atoms share the space.", "Our own script averages the atoms' charges, and gives any maximum of the density on a bond between two like atoms of a non-metal or metalloid to those atoms.", "Electrons between the atoms, as in an electride, count as an atom's unless the density has a maximum there.", "The values leave out spin–orbit coupling.", "The remaining notes are on the crystal's structure and ground state.", "r²SCAN puts grey tin, the reference for Sn, about 0.1 eV per atom too far below white tin, the metal (against the real difference in Mehl et al., arXiv:2010.07168). So a metal's formation energy can be about 0.1 eV too high for each Sn atom, as our fit to measured intermetallics also finds, with a wide scatter. That changes its energy above the hull only where elemental Sn is a competing phase."], "values": {"mean_charges_e": {"Ag": -0.25, "Zn": 0.27, "Sn": 0.14}, "mean_basin_volumes_Å3": {"Ag": 18.1, "Zn": 13.8, "Sn": 20.4}}, "structure": {"cell": {"a": 4.731, "b": 6.069, "c": 7, "beta": 99.6}, "sites": [["Ag", "2i", 0, 0.2359, 0], ["Ag", "4o", 0.2707, 0.2418, 0.6465], ["Zn", "1d", 0.5, 0, 0], ["Zn", "2m", 0.2279, 0, 0.3199], ["Zn", "2n", 0.2164, 0.5, 0.3324], ["Sn", "1e", 0.5, 0.5, 0]], "relaxed_in": "r²SCAN", "starting_structure": "a calculated one from the Alexandria database"}, "ground_state": {"method": "r²SCAN", "program": "our DFT code", "energy_above_hull_meV_per_atom": 70, "magnetic_order": "none"}, "run_times": {"this_property": ["Our DFT code, r²SCAN single point with Bader charges (12 atoms, 490 k-points): 34 s on 16 vCPUs (Intel Xeon)."]}}